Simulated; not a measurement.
{"formula": "U", "space_group": "Cmcm", "property": "electric field gradients and quadrupole couplings", "method": {"name": "r²SCAN", "program": "dft", "known_error": "In our tests on 74 crystals, 83 quadrupole couplings of various elements lay typically 10% from the measured ones, and within 25% four times in five, though small ones can be far off."}, "notes": ["The gradients are for atoms at rest. Vzz is the tensor's principal value of largest size, in 10²¹ V/m², and η its asymmetry.", "Nothing at U counts as a value, since the f shell may be partly filled, and this calculation can't be relied on for which of its orbitals are filled.", "Spin–orbit coupling is left out, which can move the gradients at and beside U. In our tests it moved some heavy elements' by next to nothing, and Bi's in Bi₂Se₃ by over half.", "The remaining notes are on the crystal's structure and ground state.", "DFT can miss strong correlation in the 5f bands of uranium, so the real states at the Fermi level may be quite different."], "structure": {"cell": {"a": 2.764, "b": 5.858, "c": 4.842}, "sites": [["U", "4c", 0, 0.0956, 0.25]], "relaxed_in": "r²SCAN", "starting_structure": "a measured one from the Crystallography Open Database"}, "values": {"sites": null}, "ground_state": {"method": "r²SCAN", "program": "dft", "energy_above_hull_meV_per_atom": 0, "magnetic_order": "none"}, "notes_on_the_results": {"notes": ["At U, Vzz = −38.5 along b and η = 0.89."]}, "run_times": {"this_property": ["r²SCAN single point with electric field gradients (2 atoms, 25,992 k-points, 800 eV cutoff): 74 s on 16 vCPUs (AMD EPYC).", "r²SCAN single point with electric field gradients (2 atoms, 10,752 k-points, 800 eV cutoff): 77 s on 4 vCPUs (AMD EPYC).", "Together these used 25 vCPU-minutes."]}}